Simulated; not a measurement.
{"formula": "AsSeCl", "space_group": "P2_1/c", "property": "orbital make-up of the electronic states", "method": {"name": "r²SCAN+rVV10, with Löwdin's projections of the states", "program": "our DFT code", "known_error": "In our tests on 61 crystals, our DFT code and VASP agreed within 0.05 eV on a centre and 1 point on a share nine times in ten, but another choice of orbitals often changes a share by 10 to 60% of itself, and typically moves a centre by 0.1 eV, or by 0.3 for an early metal's d and 0.7 for a metal's p."}, "notes": ["Our DFT code projects the states on free atoms' orbitals, made orthogonal by Löwdin's method, and our own script averages over energy, so counts and shares are approximate.", "A shell's centre is the mean energy of the middle 80% of its filled states, over all its element's atoms, and its marks are the means around their 10% and 90% points. Its count includes its share of the bonds, so a formally empty shell has one too.", "Energies are from the valence-band top, and states are counted down to −17 eV. A shell may have gaps between its marks, so its centre is a mean and needn't be a level. Weight in a distant band can pull a mark far out, and the centre too.", "The shares of the highest filled and the lowest empty state are means over any states that are degenerate with them. Those within 0.3 eV can differ, since a flatter band nearby can outweigh that state.", "The rest of the states lies in shells that aren't named, such as most elements' outer s, or in no orbital, as between the atoms.", "These states are calculated without spin–orbit coupling, which would split Se 4p.", "The remaining notes are on the crystal's structure and ground state.", "The gap in r²SCAN+rVV10 is typically 20 to 30% too narrow, by our tests."], "caution": "The crystal's structure or ground state is in some doubt; see the notes after the results.", "values": {"filled_shells": {"As 4s": {"electrons_per_atom": 1.9, "centre_eV": -10.23, "lower_mark_eV": -15.5, "upper_mark_eV": -2.3}, "As 4p": {"electrons_per_atom": 2.6, "centre_eV": null, "lower_mark_eV": null, "upper_mark_eV": -1.6}, "Se 4p": {"electrons_per_atom": 4.2, "centre_eV": -2.63, "lower_mark_eV": -6.7, "upper_mark_eV": -0.7}, "Cl 3p": {"electrons_per_atom": 5.4, "centre_eV": -3.19, "lower_mark_eV": -5.3, "upper_mark_eV": -1.6}}, "shares_within_0.3_eV_of_the_valence_band_top_percent": {"Se 4p": 67, "As 4p": 12, "Cl 3p": 12, "As 4s": 7, "the rest": 2}, "shares_within_0.3_eV_of_the_conduction_band_bottom_percent": {"As 4p": 58, "Se 4p": 21, "Cl 3p": 9, "As 4s": 2, "the rest": 9}, "shares_of_the_highest_filled_state_percent": {"Se 4p": 68, "As 4p": 12, "Cl 3p": 10, "As 4s": 7, "the rest": 2}, "shares_of_the_lowest_empty_state_percent": {"As 4p": 60, "Se 4p": 20, "Cl 3p": 10, "As 4s": 2, "the rest": 8}}, "structure": {"cell": {"a": 8.346, "b": 4.036, "c": 12.737, "beta": 133.5}, "sites": [["As", "4e", 0.0158, 0.3434, 0.3748], ["Se", "4e", 0.2339, 0.0579, 0.8173], ["Cl", "4e", 0.2892, 0.49, 0.0689]], "relaxed_in": "r²SCAN+rVV10", "starting_structure": "a calculated one, made by putting other elements into a structure from the Materials Project or the Crystallography Open Database and relaxing it with the learned potential PET-OMat"}, "ground_state": {"method": "r²SCAN+rVV10", "program": "our DFT code", "energy_above_hull_meV_per_atom": 17, "magnetic_order": "none"}, "notes_on_the_results": {"notes": ["Part of As 4p lies far down, among the s bands, which pull its lower mark down to −12.1 eV, and can pull its centre too, which comes out at −4.48 eV, so neither is given as a value.", "The remaining notes are on the crystal's structure and ground state.", "The crystal's relaxation moved far from the starting structure.", "Learned potentials relaxed some other structures of this formula and put them higher, and DFT didn't calculate them, so one may still be lower."]}, "run_times": {"this_property": ["Our DFT code, r²SCAN+rVV10 single point with density of states (12 atoms, 54 k-points, 588-point k-mesh for the density of states): 61 s on 16 vCPUs (Intel Xeon)."]}}